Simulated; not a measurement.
{"formula": "Sr4Nb3MoO12", "space_group": "Im-3m", "property": "a calculation that gave no result", "of": {"calculation": "magnetocrystalline anisotropy", "settings": {"functional": "r2SCAN", "self-consistent": false}}, "method": {"name": "magnetocrystalline anisotropy, for the crystal as relaxed in r²SCAN+U (U = 2.7 eV on Mo)", "program": "dft"}, "notes": ["The remaining notes are on the crystal's structure and ground state.", "r²SCAN+U can choose the wrong magnetic order, or give one to a crystal that really has none."], "caution": "The crystal's structure or ground state is in some doubt; see the notes after the results.", "structure": {"cell": {"a": 8.084}, "sites": [["Sr", "8c", 0.25, 0.25, 0.25], ["Nb", "6b", 0, 0.5, 0.5], ["Mo", "2a", 0, 0, 0], ["O", "12d", 0.25, 0, 0.5], ["O", "12e", 0.2557, 0, 0]], "relaxed_in": "r²SCAN+U (U = 2.7 eV on Mo)", "starting_structure": "a calculated one from the Alexandria database"}, "ground_state": {"method": "r²SCAN+U", "program": "dft", "energy_above_hull_meV_per_atom": 63, "magnetic_order": "ferromagnetic"}, "notes_on_the_results": {"notes": ["No orbital moments are given, since the spins' response to spin–orbit coupling could not be solved. By its cubic symmetry the crystal has no anisotropy of second order.", "The remaining notes are on the crystal's structure and ground state.", "The lowest calculated mixture of competing phases rests on the fitted energy of Mo, with which that metal's compounds are usually off by 0.1 eV for each of its atoms, and seldom by over 0.3. Alloys and other metal-rich compounds of Mo are left out in r²SCAN+U, and one of them might lower the mixture.", "The ground state's Fermi level lies about 1.0 eV above a gap of about 0.7 eV, with 2 electrons between them for every 20 atoms.", "The crystal comes out as a metal with its U, which suits insulators: a U favours moments, and an order of charges or orbitals that would open a gap can be missed."]}, "run_times": {"this_calculation": ["r²SCAN single point with force-theorem magnetic anisotropy, stopped by an error (20 atoms, 6×6×6 k-mesh, spin-polarised): 24 s on 16 vCPUs (AMD EPYC)."]}}